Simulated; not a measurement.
{"formula": "CsGdP4O12", "space_group": "P2_1/c", "property": "Bader charges", "method": {"name": "r²SCAN, with Bader's analysis of the density", "program": "our DFT code", "known_error": "In our tests on over 100 crystals, our DFT code's and VASP's mean charges of an element differed by 0.01 e in the median, and by about 0.3 e at most, in perchlorates, where our DFT code's match a calculation with all the electrons."}, "notes": ["Sites are numbered by element in the order of the structure's list, and are given only where an element's atoms differ by 0.05 e or more.", "A Bader charge is not an oxidation state: in a salt it's usually smaller, and in an alloy it also counts how the atoms share the space.", "Our own script averages the atoms' charges, and gives any maximum of the density on a bond between two like atoms of a non-metal or metalloid to those atoms.", "The remaining notes are on the crystal's structure and ground state.", "The gap in r²SCAN is typically 20 to 30% too narrow, by our tests.", "r²SCAN can choose the wrong magnetic order, or give one to a crystal that really has none."], "caution": "The crystal's structure or ground state is in some doubt; see the notes after the results.", "structure": {"cell": {"a": 10.361, "b": 8.957, "c": 12.936, "beta": 123.73}, "sites": [["Cs", "4e", 0.222, 0.0635, 0.0407], ["Gd", "4e", 0.3167, 0.7266, 0.8189], ["P", "4e", 0.0311, 0.0279, 0.2862], ["P", "4e", 0.1994, 0.6071, 0.0266], ["P", "4e", 0.3273, 0.174, 0.3676], ["P", "4e", 0.3876, 0.0926, 0.7422], ["O", "4e", 0.0426, 0.5434, 0.9055], ["O", "4e", 0.0775, 0.583, 0.7263], ["O", "4e", 0.125, 0.5963, 0.2937], ["O", "4e", 0.1599, 0.1581, 0.3478], ["O", "4e", 0.1618, 0.7095, 0.0971], ["O", "4e", 0.2678, 0.0485, 0.5998], ["O", "4e", 0.2797, 0.207, 0.7582], ["O", "4e", 0.2985, 0.665, 0.9856], ["O", "4e", 0.3721, 0.0324, 0.3355], ["O", "4e", 0.4232, 0.5396, 0.3235], ["O", "4e", 0.4305, 0.2454, 0.4909], ["O", "4e", 0.4816, 0.6778, 0.7455]], "relaxed_in": "r²SCAN", "starting_structure": "a measured one from the Crystallography Open Database"}, "values": {"mean_charges_e": {"Cs": 0.91, "Gd": 2.36, "P": 3.87, "O": -1.56}, "charges_of_unlike_sites_e": {"O1": -1.59, "O2": -1.55, "O3": -1.55, "O4": -1.61, "O5": -1.54, "O6": -1.6, "O7": -1.6, "O8": -1.54, "O9": -1.54, "O10": -1.54, "O11": -1.54, "O12": -1.55}, "mean_basin_volumes_Å3": {"Cs": 35.0, "Gd": 14.0, "P": 2.9, "O": 15.6}}, "ground_state": {"method": "r²SCAN", "program": "our DFT code", "energy_above_hull_meV_per_atom": 0, "magnetic_order": "ferromagnetic", "kind_of_order_is_decided_in_this_method": false}, "notes_on_the_results": {"notes": ["The remaining notes are on the crystal's structure and ground state.", "The magnetic order is undecided, since the lowest states are too close to rank with confidence."]}, "run_times": {"this_property": ["Our DFT code, r²SCAN single point with Bader charges (72 atoms, 48 k-points, spin-polarised): 5.5 min on 16 vCPUs (AMD EPYC)."]}}